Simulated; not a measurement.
{"material": "amorphous Nb₀.₉Zr₀.₁O₂.₄₅ on GaN", "family": "amorphous insulators on GaN and silicon carbide", "design": {"channel": "GaN", "host": "Nb", "guest": "Zr", "share": 0.1, "nitrogen": 0}, "what": "one periodic stack of amorphous Nb₀.₉Zr₀.₁O₂.₄₅ and GaN(0001), with two interfaces", "formula": "Ga120Nb28Zr3H18N120O85", "method": "Quenched from the melt with the learned potential PET-MAD, and partly relaxed in r²SCAN with the channel's inner planes held. The barriers use this stack's line-up, HSE06 edges for the channel, and dielectric-dependent PBE0 edges for the vibrating glass. The channel is two mirrored halves, whose backs are capped with hydrogen and face each other across a gap.", "check_against_measurements": {"summary": "Barriers for holes were compared with 18 photoemission values from three groups, mostly of simple oxides on GaN. A change of insulator within one group's values was 0.63 eV off, against 1.03 eV for predicting no change, but among the metal oxides alone it was hardly better than predicting no change. Barriers for electrons failed the same check (1.6 eV off, no better than no change), and oxynitrides, the interface's own dipole and the other properties are unchecked.", "properties": {"barrier for holes": {"bar": "missed, with an error in a change of 0.63 eV, where 0.5 was allowed and predicting no change gives 1.03", "least_change_taken_as_resolved": "0.65 eV"}}, "failed": {"barrier for electrons": "an error in a change of 1.63 eV, against a bar of 0.50 and 1.60 for predicting no change"}}, "known_limit": "Against 12 measured cases on GaN and SiC, ten of this method's conduction edges were within about 0.8 eV, as often high as low. MgO's was about 3 eV too low, and that of an oxide of Al and Ti 1.5 eV too high. So a change in the barrier for electrons between insulators was no better than predicting none.", "caveats": ["By our own rule, a cell is partly crystallised if its cations' strongest Bragg peak is over half a perfect crystal's. Glassy ones have 0.15 to 0.4 of it, and some lie between.", "The hybrid's gaps of these glasses can miss those of real films by about 2 eV either way. Silica's is 9.9 eV against a measured 8.9 (Afanas'ev and Stesmans, 2000), and MgO's barriers on GaN are 2.3 eV for holes and 0.1 for electrons, against a measured 1.2 and 2.8 (Supardan and colleagues, 2019)."], "quench_ps": 13.8, "partly_crystallised": false, "strongest_bragg_peak_of_the_cations": 0.35, "barriers_ev": {"electrons": 1.105, "holes": 1.121}, "r2scan_gap_at_one_k_point_ev": 2.35, "largest_force_left_ev_angstrom": 0.345, "structure_from_learned_potential": {"lattice_angstrom": [[9.567, 5.524, 0.0], [-9.567, 5.524, 0.0], [0.0, 0.0, 52.416]], "sites_fractional": [["Ga", 0.0019, 0.5014, 0.5362], ["Ga", 0.1691, 0.8337, 0.533], ["Ga", 0.0043, 0.004, 0.5341], ["Ga", 0.1675, 0.3339, 0.5339], ["Ga", 0.3322, 0.6646, 0.5348], ["Ga", 0.3332, 0.1681, 0.5348], ["Ga", 0.5019, 0.5001, 0.5374], ["Ga", 0.6633, 0.8334, 0.5349], ["Ga", 0.5027, 0.0018, 0.5341], ["Ga", 0.6644, 0.3362, 0.5364], ["Ga", 0.8353, 0.6781, 0.5372], ["Ga", 0.8323, 0.1668, 0.5339], ["N", 0.1666, 0.665, 0.5225], ["N", 0.335, 0.002, 0.5226], ["N", 0.1701, 0.1698, 0.522], ["N", 0.3367, 0.4996, 0.5232], ["N", 0.4966, 0.8332, 0.5225], ["N", 0.4993, 0.3356, 0.5231], ["N", 0.6659, 0.6669, 0.5237], ["N", 0.8323, 0.9982, 0.523], ["N", 0.6688, 0.1721, 0.523], ["N", 0.8345, 0.5066, 0.5258], ["N", 0.0024, 0.8364, 0.523], ["N", 0.9992, 0.3345, 0.5227], ["Ga", 0.1667, 0.6658, 0.4855], ["Ga", 0.3338, 0.0007, 0.4854], ["Ga", 0.1676, 0.1673, 0.4852], ["Ga", 0.3347, 0.4999, 0.486], ["Ga", 0.4993, 0.8331, 0.4855], ["Ga", 0.4999, 0.3342, 0.486], ["Ga", 0.6663, 0.6661, 0.4863], ["Ga", 0.8329, 0.9993, 0.4857], ["Ga", 0.667, 0.1679, 0.4857], ["Ga", 0.8336, 0.5012, 0.4869], ["Ga", 0.9996, 0.8333, 0.4856], ["Ga", 1.0, 0.3338, 0.4856], ["N", 0.0, 0.5, 0.4735], ["N", 0.1667, 0.8333, 0.4735], ["N", 0.0, 0.0, 0.4735], ["N", 0.1667, 0.3333, 0.4735], ["N", 0.3333, 0.6667, 0.4735], ["N", 0.3333, 0.1667, 0.4735], ["N", 0.5, 0.5, 0.4735], ["N", 0.6667, 0.8333, 0.4735], ["N", 0.5, 0.0, 0.4735], ["N", 0.6667, 0.3333, 0.4735], ["N", 0.8333, 0.6667, 0.4735], ["N", 0.8333, 0.1667, 0.4735], ["Ga", 0.0, 0.5, 0.4362], ["Ga", 0.1667, 0.8333, 0.4362], ["Ga", 0.0, 0.0, 0.4362], ["Ga", 0.1667, 0.3333, 0.4362], ["Ga", 0.3333, 0.6667, 0.4362], ["Ga", 0.3333, 0.1667, 0.4362], ["Ga", 0.5, 0.5, 0.4362], ["Ga", 0.6667, 0.8333, 0.4362], ["Ga", 0.5, 0.0, 0.4362], ["Ga", 0.6667, 0.3333, 0.4362], ["Ga", 0.8333, 0.6667, 0.4362], ["Ga", 0.8333, 0.1667, 0.4362], ["N", 0.1667, 0.6667, 0.424], ["N", 0.3333, 1.0, 0.424], ["N", 0.1667, 0.1667, 0.424], ["N", 0.3333, 0.5, 0.424], ["N", 0.5, 0.8333, 0.424], ["N", 0.5, 0.3333, 0.424], ["N", 0.6667, 0.6667, 0.424], ["N", 0.8333, 1.0, 0.424], ["N", 0.6667, 0.1667, 0.424], ["N", 0.8333, 0.5, 0.424], ["N", 0.0, 0.8333, 0.424], ["N", 1.0, 0.3333, 0.424], ["Ga", 0.1667, 0.6667, 0.3866], ["Ga", 0.3333, 1.0, 0.3866], ["Ga", 0.1667, 0.1667, 0.3866], ["Ga", 0.3333, 0.5, 0.3866], ["Ga", 0.5, 0.8333, 0.3866], ["Ga", 0.5, 0.3333, 0.3866], ["Ga", 0.6667, 0.6667, 0.3866], ["Ga", 0.8333, 1.0, 0.3866], ["Ga", 0.6667, 0.1667, 0.3866], ["Ga", 0.8333, 0.5, 0.3866], ["Ga", 0.0, 0.8333, 0.3866], ["Ga", 1.0, 0.3333, 0.3866], ["N", 0.0, 0.5, 0.3744], ["N", 0.1667, 0.8333, 0.3744], ["N", 0.0, 0.0, 0.3744], ["N", 0.1667, 0.3333, 0.3744], ["N", 0.3333, 0.6667, 0.3744], ["N", 0.3333, 0.1667, 0.3744], ["N", 0.5, 0.5, 0.3744], ["N", 0.6667, 0.8333, 0.3744], ["N", 0.5, 0.0, 0.3744], ["N", 0.6667, 0.3333, 0.3744], ["N", 0.8333, 0.6667, 0.3744], ["N", 0.8333, 0.1667, 0.3744], ["Ga", 0.0, 0.5, 0.3371], ["Ga", 0.1667, 0.8333, 0.3371], ["Ga", 0.0, 0.0, 0.3371], ["Ga", 0.1667, 0.3333, 0.3371], ["Ga", 0.3333, 0.6667, 0.3371], ["Ga", 0.3333, 0.1667, 0.3371], ["Ga", 0.5, 0.5, 0.3371], ["Ga", 0.6667, 0.8333, 0.3371], ["Ga", 0.5, 0.0, 0.3371], ["Ga", 0.6667, 0.3333, 0.3371], ["Ga", 0.8333, 0.6667, 0.3371], ["Ga", 0.8333, 0.1667, 0.3371], ["N", 0.1667, 0.6667, 0.3249], ["N", 0.3333, 1.0, 0.3249], ["N", 0.1667, 0.1667, 0.3249], ["N", 0.3333, 0.5, 0.3249], ["N", 0.5, 0.8333, 0.3249], ["N", 0.5, 0.3333, 0.3249], ["N", 0.6667, 0.6667, 0.3249], ["N", 0.8333, 1.0, 0.3249], ["N", 0.6667, 0.1667, 0.3249], ["N", 0.8333, 0.5, 0.3249], ["N", 0.0, 0.8333, 0.3249], ["N", 1.0, 0.3333, 0.3249], ["H", 0.3333, 1.0, 0.3054], ["H", 0.1667, 0.1667, 0.3054], ["H", 0.3333, 0.5, 0.3054], ["H", 0.5, 0.8333, 0.3054], ["H", 0.6667, 0.6667, 0.3054], ["H", 0.6667, 0.1667, 0.3054], ["H", 0.8333, 0.5, 0.3054], ["H", 0.0, 0.8333, 0.3054], ["H", 1.0, 0.3333, 0.3054], ["Ga", 0.9984, 0.5009, 0.0014], ["Ga", 0.166, 0.8329, 0.0023], ["Ga", 0.9998, 0.0037, 0.9974], ["Ga", 0.1607, 0.3332, 0.9999], ["Ga", 0.3331, 0.6673, 0.0014], ["Ga", 0.3296, 0.1636, 0.9989], ["Ga", 0.5002, 0.5026, 0.0002], ["Ga", 0.664, 0.8325, 0.0016], ["Ga", 0.4996, 0.0019, 0.0005], ["Ga", 0.6665, 0.3359, 0.0019], ["Ga", 0.8363, 0.6714, 0.0018], ["Ga", 0.8263, 0.1628, 0.9981], ["N", 0.167, 0.6659, 0.0135], ["N", 0.3333, 0.0016, 0.0124], ["N", 0.1651, 0.1682, 0.0111], ["N", 0.3309, 0.4976, 0.0122], ["N", 0.4975, 0.8346, 0.013], ["N", 0.4945, 0.3316, 0.0117], ["N", 0.667, 0.6674, 0.0132], ["N", 0.8333, 0.0003, 0.0113], ["N", 0.6664, 0.1688, 0.0124], ["N", 0.8343, 0.503, 0.0135], ["N", 0.0009, 0.8409, 0.0125], ["N", 0.992, 0.3295, 0.0121], ["Ga", 0.1669, 0.6664, 0.0502], ["Ga", 0.334, 0.0009, 0.0496], ["Ga", 0.1663, 0.1665, 0.0488], ["Ga", 0.3329, 0.4992, 0.0495], ["Ga", 0.4995, 0.8336, 0.0499], ["Ga", 0.4985, 0.3327, 0.0492], ["Ga", 0.6667, 0.6666, 0.05], ["Ga", 0.8344, 0.0007, 0.0489], ["Ga", 0.6675, 0.1669, 0.0495], ["Ga", 0.8339, 0.5005, 0.0501], ["Ga", 1.0, 0.8352, 0.0496], ["Ga", 0.9985, 0.3322, 0.0493], ["N", 0.0, 0.5, 0.0618], ["N", 0.1667, 0.8333, 0.0618], ["N", 0.0, 0.0, 0.0618], ["N", 0.1667, 0.3333, 0.0618], ["N", 0.3333, 0.6667, 0.0618], ["N", 0.3333, 0.1667, 0.0618], ["N", 0.5, 0.5, 0.0618], ["N", 0.6667, 0.8333, 0.0618], ["N", 0.5, 0.0, 0.0618], ["N", 0.6667, 0.3333, 0.0618], ["N", 0.8333, 0.6667, 0.0618], ["N", 0.8333, 0.1667, 0.0618], ["Ga", 0.0, 0.5, 0.0991], ["Ga", 0.1667, 0.8333, 0.0991], ["Ga", 0.0, 0.0, 0.0991], ["Ga", 0.1667, 0.3333, 0.0991], ["Ga", 0.3333, 0.6667, 0.0991], ["Ga", 0.3333, 0.1667, 0.0991], ["Ga", 0.5, 0.5, 0.0991], ["Ga", 0.6667, 0.8333, 0.0991], ["Ga", 0.5, 0.0, 0.0991], ["Ga", 0.6667, 0.3333, 0.0991], ["Ga", 0.8333, 0.6667, 0.0991], ["Ga", 0.8333, 0.1667, 0.0991], ["N", 0.1667, 0.6667, 0.1113], ["N", 0.3333, 1.0, 0.1113], ["N", 0.1667, 0.1667, 0.1113], ["N", 0.3333, 0.5, 0.1113], ["N", 0.5, 0.8333, 0.1113], ["N", 0.5, 0.3333, 0.1113], ["N", 0.6667, 0.6667, 0.1113], ["N", 0.8333, 1.0, 0.1113], ["N", 0.6667, 0.1667, 0.1113], ["N", 0.8333, 0.5, 0.1113], ["N", 0.0, 0.8333, 0.1113], ["N", 1.0, 0.3333, 0.1113], ["Ga", 0.1667, 0.6667, 0.1486], ["Ga", 0.3333, 1.0, 0.1486], ["Ga", 0.1667, 0.1667, 0.1486], ["Ga", 0.3333, 0.5, 0.1486], ["Ga", 0.5, 0.8333, 0.1486], ["Ga", 0.5, 0.3333, 0.1486], ["Ga", 0.6667, 0.6667, 0.1486], ["Ga", 0.8333, 1.0, 0.1486], ["Ga", 0.6667, 0.1667, 0.1486], ["Ga", 0.8333, 0.5, 0.1486], ["Ga", 0.0, 0.8333, 0.1486], ["Ga", 1.0, 0.3333, 0.1486], ["N", 0.0, 0.5, 0.1609], ["N", 0.1667, 0.8333, 0.1609], ["N", 0.0, 0.0, 0.1609], ["N", 0.1667, 0.3333, 0.1609], ["N", 0.3333, 0.6667, 0.1609], ["N", 0.3333, 0.1667, 0.1609], ["N", 0.5, 0.5, 0.1609], ["N", 0.6667, 0.8333, 0.1609], ["N", 0.5, 0.0, 0.1609], ["N", 0.6667, 0.3333, 0.1609], ["N", 0.8333, 0.6667, 0.1609], ["N", 0.8333, 0.1667, 0.1609], ["Ga", 0.0, 0.5, 0.1982], ["Ga", 0.1667, 0.8333, 0.1982], ["Ga", 0.0, 0.0, 0.1982], ["Ga", 0.1667, 0.3333, 0.1982], ["Ga", 0.3333, 0.6667, 0.1982], ["Ga", 0.3333, 0.1667, 0.1982], ["Ga", 0.5, 0.5, 0.1982], ["Ga", 0.6667, 0.8333, 0.1982], ["Ga", 0.5, 0.0, 0.1982], ["Ga", 0.6667, 0.3333, 0.1982], ["Ga", 0.8333, 0.6667, 0.1982], ["Ga", 0.8333, 0.1667, 0.1982], ["N", 0.1667, 0.6667, 0.2104], ["N", 0.3333, 1.0, 0.2104], ["N", 0.1667, 0.1667, 0.2104], ["N", 0.3333, 0.5, 0.2104], ["N", 0.5, 0.8333, 0.2104], ["N", 0.5, 0.3333, 0.2104], ["N", 0.6667, 0.6667, 0.2104], ["N", 0.8333, 1.0, 0.2104], ["N", 0.6667, 0.1667, 0.2104], ["N", 0.8333, 0.5, 0.2104], ["N", 0.0, 0.8333, 0.2104], ["N", 1.0, 0.3333, 0.2104], ["H", 0.3333, 1.0, 0.2299], ["H", 0.1667, 0.1667, 0.2299], ["H", 0.3333, 0.5, 0.2299], ["H", 0.5, 0.8333, 0.2299], ["H", 0.6667, 0.6667, 0.2299], ["H", 0.6667, 0.1667, 0.2299], ["H", 0.8333, 0.5, 0.2299], ["H", 0.0, 0.8333, 0.2299], ["H", 1.0, 0.3333, 0.2299], ["O", 0.1464, 0.8122, 0.9682], ["O", 0.1454, 0.1949, 0.9207], ["O", 0.8461, 0.79, 0.6466], ["Zr", 0.2717, 0.9435, 0.7556], ["Nb", 0.122, 0.1268, 0.7806], ["Zr", 0.9458, 0.1432, 0.9347], ["O", 0.132, 0.4809, 0.8288], ["O", 0.618, 0.8196, 0.5689], ["Nb", 0.2533, 0.1568, 0.6995], ["O", 0.3135, 0.1184, 0.7286], ["O", 0.3631, 0.3012, 0.8398], ["O", 0.8386, 0.8413, 0.8557], ["Nb", 0.2166, 0.8434, 0.686], ["Nb", 0.8914, 0.7891, 0.7721], ["O", 0.0237, 0.6569, 0.8517], ["O", 0.0511, 0.1464, 0.7498], ["O", 0.4961, 0.423, 0.6292], ["Nb", 0.1762, 0.6257, 0.8494], ["O", 0.2647, 0.0858, 0.7799], ["O", 0.677, 0.3754, 0.9678], ["O", 0.5184, 0.0202, 0.966], ["O", 0.694, 0.5458, 0.8404], ["O", 0.5944, 0.637, 0.8785], ["O", 0.0213, 0.7286, 0.6837], ["Nb", 0.0256, 0.6973, 0.9425], ["O", 0.5592, 0.2505, 0.6142], ["O", 0.6292, 0.8174, 0.9672], ["Nb", 0.6197, 0.0407, 0.9361], ["Nb", 0.1759, 0.8059, 0.6023], ["Nb", 0.8993, 0.0107, 0.7267], ["O", 0.5209, 0.5075, 0.5734], ["O", 0.0356, 0.3034, 0.6111], ["O", 0.8418, 0.852, 0.7008], ["O", 0.1407, 0.6443, 0.9257], ["O", 0.1249, 0.342, 0.9653], ["O", 0.6639, 0.6733, 0.9256], ["Nb", 0.2153, 0.394, 0.8951], ["Nb", 0.9694, 0.1393, 0.5885], ["Nb", 0.1502, 0.4691, 0.5919], ["O", 0.9771, 0.9871, 0.7961], ["O", 0.4411, 0.967, 0.7754], ["O", 0.4016, 0.5395, 0.8412], ["Nb", 0.1662, 0.5079, 0.9459], ["O", 0.1678, 0.5025, 0.6603], ["Nb", 0.4757, 0.2445, 0.9024], ["O", 0.0259, 0.8151, 0.6139], ["O", 0.3149, 0.7792, 0.8327], ["O", 0.1647, 0.6399, 0.615], ["O", 0.8771, 0.6984, 0.888], ["O", 0.3094, 0.7971, 0.6625], ["O", 0.5197, 0.0225, 0.5691], ["O", 0.0139, 0.0341, 0.9613], ["O", 0.1749, 0.8182, 0.568], ["O", 0.1338, 0.2953, 0.864], ["O", 0.3209, 0.53, 0.6137], ["O", 0.3324, 0.5345, 0.9245], ["O", 0.0306, 0.5, 0.5712], ["Nb", 0.4607, 0.1209, 0.589], ["O", 0.566, 0.3326, 0.8726], ["O", 0.0575, 0.8719, 0.7534], ["O", 0.4203, 0.6888, 0.7866], ["O", 0.0382, 0.0511, 0.5681], ["O", 0.8459, 0.5435, 0.9275], ["O", 0.0262, 0.528, 0.9664], ["O", 0.6871, 0.5591, 0.6801], ["Nb", 0.5199, 0.4759, 0.8586], ["O", 0.5342, 0.8513, 0.9247], ["O", 0.7796, 0.5623, 0.6082], ["Nb", 0.8348, 0.7807, 0.6054], ["O", 0.5553, 0.1392, 0.916], ["O", 0.8438, 0.7473, 0.5708], ["O", 0.1804, 0.2945, 0.8003], ["O", 0.061, 0.3614, 0.9188], ["Nb", 0.4934, 0.7008, 0.5932], ["O", 0.2958, 0.0913, 0.9075], ["O", 0.531, 0.3753, 0.9272], ["O", 0.8498, 0.6706, 0.9667], ["O", 0.0653, 0.865, 0.926], ["O", 0.3424, 0.1593, 0.5703], ["Nb", 0.8501, 0.7325, 0.6781], ["O", 0.334, 0.6421, 0.966], ["O", 0.6401, 0.6899, 0.6123], ["O", 0.7978, 0.0823, 0.7206], ["O", 0.5341, 0.5409, 0.9656], ["O", 0.9134, 0.742, 0.8103], ["O", 0.8771, 0.9508, 0.9117], ["O", 0.3226, 0.628, 0.5699], ["O", 0.1956, 0.7555, 0.7758], ["Nb", 0.1726, 0.056, 0.9367], ["O", 0.1488, 0.3278, 0.5693], ["O", 0.7828, 0.1209, 0.9157], ["O", 0.7911, 0.6167, 0.7637], ["O", 0.627, 0.325, 0.5709], ["O", 0.874, 0.9722, 0.6084], ["Nb", 0.2417, 0.3656, 0.8328], ["O", 0.8028, 0.1316, 0.9628], ["Zr", 0.5008, 0.4871, 0.6636], ["Nb", 0.6036, 0.4384, 0.5992], ["Nb", 0.875, 0.7004, 0.8433], ["O", 0.3668, 0.3376, 0.6865], ["O", 0.8402, 0.1521, 0.5694], ["Nb", 0.7844, 0.7887, 0.8918], ["O", 0.4583, 0.8016, 0.6152], ["O", 0.2746, 0.8545, 0.7184], ["O", 0.2981, 0.1293, 0.9636], ["O", 0.4593, 0.6378, 0.662], ["O", 0.2584, 0.024, 0.6766], ["O", 0.0712, 0.1051, 0.7016], ["O", 0.3279, 0.9757, 0.6122], ["Nb", 0.3066, 0.636, 0.6447], ["Nb", 0.3559, 0.7979, 0.794], ["O", 0.8067, 0.8782, 0.7535], ["Nb", 0.5197, 0.688, 0.9427], ["Nb", 0.6928, 0.5141, 0.9464], ["O", 0.374, 0.3744, 0.8896], ["O", 0.2229, 0.5571, 0.8796]]}, "structure_after_r2scan": {"lattice_angstrom": [[9.567, 5.524, 0.0], [-9.567, 5.524, 0.0], [0.0, 0.0, 52.416]], "sites_fractional": [["Ga", 0.0012, 0.4995, 0.536], ["Ga", 0.1688, 0.8321, 0.5335], ["Ga", 0.0039, 0.0027, 0.5342], ["Ga", 0.167, 0.3321, 0.5341], ["Ga", 0.3315, 0.6625, 0.5348], ["Ga", 0.3335, 0.1668, 0.535], ["Ga", 0.5014, 0.4982, 0.5368], ["Ga", 0.6625, 0.8311, 0.5348], ["Ga", 0.5024, 0.0006, 0.5342], ["Ga", 0.6643, 0.3351, 0.5359], ["Ga", 0.8352, 0.6767, 0.5373], ["Ga", 0.8323, 0.1648, 0.534], ["N", 0.1663, 0.6638, 0.5226], ["N", 0.3347, 0.0005, 0.5227], ["N", 0.1701, 0.1684, 0.5221], ["N", 0.3359, 0.4979, 0.523], ["N", 0.496, 0.8318, 0.5225], ["N", 0.4989, 0.3336, 0.5228], ["N", 0.6664, 0.6658, 0.5234], ["N", 0.832, 0.9966, 0.523], ["N", 0.669, 0.1706, 0.5229], ["N", 0.8348, 0.5057, 0.5254], ["N", 0.0027, 0.8352, 0.5231], ["N", 0.9988, 0.3325, 0.5227], ["Ga", 0.1668, 0.6658, 0.4856], ["Ga", 0.3337, 0.0005, 0.4856], ["Ga", 0.1678, 0.1673, 0.4854], ["Ga", 0.3345, 0.4996, 0.4859], ["Ga", 0.4992, 0.833, 0.4856], ["Ga", 0.4997, 0.3338, 0.4859], ["Ga", 0.6665, 0.666, 0.4863], ["Ga", 0.8329, 0.9992, 0.4857], ["Ga", 0.6671, 0.1678, 0.4857], ["Ga", 0.8336, 0.5013, 0.4869], ["Ga", 0.9997, 0.8331, 0.4858], ["Ga", 1.0, 0.3336, 0.4857], ["N", 0.0, 0.5, 0.4735], ["N", 0.1667, 0.8333, 0.4735], ["N", 0.0, 0.0, 0.4735], ["N", 0.1667, 0.3333, 0.4735], ["N", 0.3333, 0.6667, 0.4735], ["N", 0.3333, 0.1667, 0.4735], ["N", 0.5, 0.5, 0.4735], ["N", 0.6667, 0.8333, 0.4735], ["N", 0.5, 0.0, 0.4735], ["N", 0.6667, 0.3333, 0.4735], ["N", 0.8333, 0.6667, 0.4735], ["N", 0.8333, 0.1667, 0.4735], ["Ga", 0.0, 0.5, 0.4362], ["Ga", 0.1667, 0.8333, 0.4362], ["Ga", 0.0, 0.0, 0.4362], ["Ga", 0.1667, 0.3333, 0.4362], ["Ga", 0.3333, 0.6667, 0.4362], ["Ga", 0.3333, 0.1667, 0.4362], ["Ga", 0.5, 0.5, 0.4362], ["Ga", 0.6667, 0.8333, 0.4362], ["Ga", 0.5, 0.0, 0.4362], ["Ga", 0.6667, 0.3333, 0.4362], ["Ga", 0.8333, 0.6667, 0.4362], ["Ga", 0.8333, 0.1667, 0.4362], ["N", 0.1667, 0.6667, 0.424], ["N", 0.3333, 1.0, 0.424], ["N", 0.1667, 0.1667, 0.424], ["N", 0.3333, 0.5, 0.424], ["N", 0.5, 0.8333, 0.424], ["N", 0.5, 0.3333, 0.424], ["N", 0.6667, 0.6667, 0.424], ["N", 0.8333, 1.0, 0.424], ["N", 0.6667, 0.1667, 0.424], ["N", 0.8333, 0.5, 0.424], ["N", 0.0, 0.8333, 0.424], ["N", 1.0, 0.3333, 0.424], ["Ga", 0.1667, 0.6667, 0.3866], ["Ga", 0.3333, 1.0, 0.3866], ["Ga", 0.1667, 0.1667, 0.3866], ["Ga", 0.3333, 0.5, 0.3866], ["Ga", 0.5, 0.8333, 0.3866], ["Ga", 0.5, 0.3333, 0.3866], ["Ga", 0.6667, 0.6667, 0.3866], ["Ga", 0.8333, 1.0, 0.3866], ["Ga", 0.6667, 0.1667, 0.3866], ["Ga", 0.8333, 0.5, 0.3866], ["Ga", 0.0, 0.8333, 0.3866], ["Ga", 1.0, 0.3333, 0.3866], ["N", 0.0, 0.5, 0.3744], ["N", 0.1667, 0.8333, 0.3744], ["N", 0.0, 0.0, 0.3744], ["N", 0.1667, 0.3333, 0.3744], ["N", 0.3333, 0.6667, 0.3744], ["N", 0.3333, 0.1667, 0.3744], ["N", 0.5, 0.5, 0.3744], ["N", 0.6667, 0.8333, 0.3744], ["N", 0.5, 0.0, 0.3744], ["N", 0.6667, 0.3333, 0.3744], ["N", 0.8333, 0.6667, 0.3744], ["N", 0.8333, 0.1667, 0.3744], ["Ga", 0.0, 0.5, 0.3371], ["Ga", 0.1667, 0.8333, 0.3371], ["Ga", 0.0, 0.0, 0.3371], ["Ga", 0.1667, 0.3333, 0.3371], ["Ga", 0.3333, 0.6667, 0.3371], ["Ga", 0.3333, 0.1667, 0.3371], ["Ga", 0.5, 0.5, 0.3371], ["Ga", 0.6667, 0.8333, 0.3371], ["Ga", 0.5, 0.0, 0.3371], ["Ga", 0.6667, 0.3333, 0.3371], ["Ga", 0.8333, 0.6667, 0.3371], ["Ga", 0.8333, 0.1667, 0.3371], ["N", 0.1667, 0.6667, 0.3249], ["N", 0.3333, 1.0, 0.3249], ["N", 0.1667, 0.1667, 0.3249], ["N", 0.3333, 0.5, 0.3249], ["N", 0.5, 0.8333, 0.3249], ["N", 0.5, 0.3333, 0.3249], ["N", 0.6667, 0.6667, 0.3249], ["N", 0.8333, 1.0, 0.3249], ["N", 0.6667, 0.1667, 0.3249], ["N", 0.8333, 0.5, 0.3249], ["N", 0.0, 0.8333, 0.3249], ["N", 1.0, 0.3333, 0.3249], ["H", 0.3333, 1.0, 0.3054], ["H", 0.1667, 0.1667, 0.3054], ["H", 0.3333, 0.5, 0.3054], ["H", 0.5, 0.8333, 0.3054], ["H", 0.6667, 0.6667, 0.3054], ["H", 0.6667, 0.1667, 0.3054], ["H", 0.8333, 0.5, 0.3054], ["H", 0.0, 0.8333, 0.3054], ["H", 1.0, 0.3333, 0.3054], ["Ga", 0.0004, 0.5006, 0.0009], ["Ga", 0.1664, 0.8352, 0.9998], ["Ga", 0.9982, 0.9984, 0.9992], ["Ga", 0.1637, 0.3335, 0.0007], ["Ga", 0.3355, 0.6677, 0.0008], ["Ga", 0.3311, 0.1649, 0.9998], ["Ga", 0.5016, 0.5028, 0.0004], ["Ga", 0.6668, 0.8328, 0.0015], ["Ga", 0.5005, 0.002, 0.0], ["Ga", 0.6669, 0.3344, 0.0017], ["Ga", 0.8359, 0.6691, 0.0016], ["Ga", 0.8269, 0.1594, 0.9975], ["N", 0.1692, 0.6693, 0.0123], ["N", 0.3334, 0.0002, 0.0122], ["N", 0.1645, 0.1668, 0.0117], ["N", 0.3336, 0.4995, 0.0125], ["N", 0.5, 0.835, 0.0125], ["N", 0.4969, 0.3327, 0.0119], ["N", 0.6683, 0.667, 0.0132], ["N", 0.8338, 0.9998, 0.012], ["N", 0.668, 0.1679, 0.0121], ["N", 0.8351, 0.5011, 0.0131], ["N", 0.0014, 0.8359, 0.0127], ["N", 0.9929, 0.3286, 0.0116], ["Ga", 0.1673, 0.6676, 0.0495], ["Ga", 0.3334, 0.9999, 0.0493], ["Ga", 0.1662, 0.1664, 0.0492], ["Ga", 0.3335, 0.4999, 0.0496], ["Ga", 0.4998, 0.8338, 0.0496], ["Ga", 0.499, 0.3331, 0.0494], ["Ga", 0.667, 0.6668, 0.05], ["Ga", 0.834, 0.0007, 0.0492], ["Ga", 0.6676, 0.1666, 0.0493], ["Ga", 0.8339, 0.5003, 0.0499], ["Ga", 0.0004, 0.8342, 0.0496], ["Ga", 0.998, 0.3319, 0.0491], ["N", 0.0, 0.5, 0.0618], ["N", 0.1667, 0.8333, 0.0618], ["N", 0.0, 0.0, 0.0618], ["N", 0.1667, 0.3333, 0.0618], ["N", 0.3333, 0.6667, 0.0618], ["N", 0.3333, 0.1667, 0.0618], ["N", 0.5, 0.5, 0.0618], ["N", 0.6667, 0.8333, 0.0618], ["N", 0.5, 0.0, 0.0618], ["N", 0.6667, 0.3333, 0.0618], ["N", 0.8333, 0.6667, 0.0618], ["N", 0.8333, 0.1667, 0.0618], ["Ga", 0.0, 0.5, 0.0991], ["Ga", 0.1667, 0.8333, 0.0991], ["Ga", 0.0, 0.0, 0.0991], ["Ga", 0.1667, 0.3333, 0.0991], ["Ga", 0.3333, 0.6667, 0.0991], ["Ga", 0.3333, 0.1667, 0.0991], ["Ga", 0.5, 0.5, 0.0991], ["Ga", 0.6667, 0.8333, 0.0991], ["Ga", 0.5, 0.0, 0.0991], ["Ga", 0.6667, 0.3333, 0.0991], ["Ga", 0.8333, 0.6667, 0.0991], ["Ga", 0.8333, 0.1667, 0.0991], ["N", 0.1667, 0.6667, 0.1113], ["N", 0.3333, 1.0, 0.1113], ["N", 0.1667, 0.1667, 0.1113], ["N", 0.3333, 0.5, 0.1113], ["N", 0.5, 0.8333, 0.1113], ["N", 0.5, 0.3333, 0.1113], ["N", 0.6667, 0.6667, 0.1113], ["N", 0.8333, 1.0, 0.1113], ["N", 0.6667, 0.1667, 0.1113], ["N", 0.8333, 0.5, 0.1113], ["N", 0.0, 0.8333, 0.1113], ["N", 1.0, 0.3333, 0.1113], ["Ga", 0.1667, 0.6667, 0.1486], ["Ga", 0.3333, 1.0, 0.1486], ["Ga", 0.1667, 0.1667, 0.1486], ["Ga", 0.3333, 0.5, 0.1486], ["Ga", 0.5, 0.8333, 0.1486], ["Ga", 0.5, 0.3333, 0.1486], ["Ga", 0.6667, 0.6667, 0.1486], ["Ga", 0.8333, 1.0, 0.1486], ["Ga", 0.6667, 0.1667, 0.1486], ["Ga", 0.8333, 0.5, 0.1486], ["Ga", 0.0, 0.8333, 0.1486], ["Ga", 1.0, 0.3333, 0.1486], ["N", 0.0, 0.5, 0.1609], ["N", 0.1667, 0.8333, 0.1609], ["N", 0.0, 0.0, 0.1609], ["N", 0.1667, 0.3333, 0.1609], ["N", 0.3333, 0.6667, 0.1609], ["N", 0.3333, 0.1667, 0.1609], ["N", 0.5, 0.5, 0.1609], ["N", 0.6667, 0.8333, 0.1609], ["N", 0.5, 0.0, 0.1609], ["N", 0.6667, 0.3333, 0.1609], ["N", 0.8333, 0.6667, 0.1609], ["N", 0.8333, 0.1667, 0.1609], ["Ga", 0.0, 0.5, 0.1982], ["Ga", 0.1667, 0.8333, 0.1982], ["Ga", 0.0, 0.0, 0.1982], ["Ga", 0.1667, 0.3333, 0.1982], ["Ga", 0.3333, 0.6667, 0.1982], ["Ga", 0.3333, 0.1667, 0.1982], ["Ga", 0.5, 0.5, 0.1982], ["Ga", 0.6667, 0.8333, 0.1982], ["Ga", 0.5, 0.0, 0.1982], ["Ga", 0.6667, 0.3333, 0.1982], ["Ga", 0.8333, 0.6667, 0.1982], ["Ga", 0.8333, 0.1667, 0.1982], ["N", 0.1667, 0.6667, 0.2104], ["N", 0.3333, 1.0, 0.2104], ["N", 0.1667, 0.1667, 0.2104], ["N", 0.3333, 0.5, 0.2104], ["N", 0.5, 0.8333, 0.2104], ["N", 0.5, 0.3333, 0.2104], ["N", 0.6667, 0.6667, 0.2104], ["N", 0.8333, 1.0, 0.2104], ["N", 0.6667, 0.1667, 0.2104], ["N", 0.8333, 0.5, 0.2104], ["N", 0.0, 0.8333, 0.2104], ["N", 1.0, 0.3333, 0.2104], ["H", 0.3333, 1.0, 0.2299], ["H", 0.1667, 0.1667, 0.2299], ["H", 0.3333, 0.5, 0.2299], ["H", 0.5, 0.8333, 0.2299], ["H", 0.6667, 0.6667, 0.2299], ["H", 0.6667, 0.1667, 0.2299], ["H", 0.8333, 0.5, 0.2299], ["H", 0.0, 0.8333, 0.2299], ["H", 1.0, 0.3333, 0.2299], ["O", 0.1447, 0.8414, 0.9648], ["O", 0.1112, 0.1359, 0.9241], ["O", 0.8343, 0.7612, 0.6465], ["Zr", 0.2709, 0.9816, 0.7499], ["Nb", 0.0989, 0.1034, 0.7784], ["Zr", 0.913, 0.0613, 0.933], ["O", 0.1219, 0.4805, 0.8263], ["O", 0.6133, 0.8116, 0.5685], ["Nb", 0.2141, 0.1369, 0.6947], ["O", 0.3173, 0.128, 0.7207], ["O", 0.3249, 0.2729, 0.8394], ["O", 0.8085, 0.8014, 0.851], ["Nb", 0.1846, 0.8159, 0.684], ["Nb", 0.9292, 0.7618, 0.7689], ["O", 0.0093, 0.6498, 0.8474], ["O", 0.9796, 0.1175, 0.7547], ["O", 0.4862, 0.4107, 0.6269], ["Nb", 0.1685, 0.6308, 0.8456], ["O", 0.2796, 0.1287, 0.7733], ["O", 0.6686, 0.3631, 0.967], ["O", 0.5162, 0.0196, 0.9654], ["O", 0.6593, 0.5037, 0.8379], ["O", 0.5609, 0.6102, 0.8751], ["O", 0.9964, 0.6759, 0.6808], ["Nb", 0.011, 0.682, 0.9407], ["O", 0.5698, 0.2532, 0.6136], ["O", 0.6456, 0.8152, 0.9668], ["Nb", 0.6274, 0.05, 0.9363], ["Nb", 0.1802, 0.8045, 0.6027], ["Nb", 0.875, 0.965, 0.7301], ["O", 0.5184, 0.5051, 0.5723], ["O", 0.0312, 0.2967, 0.6109], ["O", 0.8519, 0.8207, 0.7016], ["O", 0.1366, 0.6405, 0.9249], ["O", 0.1526, 0.3624, 0.9663], ["O", 0.6484, 0.655, 0.9236], ["Nb", 0.2269, 0.4273, 0.8924], ["Nb", 0.9663, 0.1317, 0.589], ["Nb", 0.1454, 0.4623, 0.5918], ["O", 0.0046, 0.9558, 0.798], ["O", 0.4125, 0.9471, 0.7689], ["O", 0.3832, 0.5162, 0.8375], ["Nb", 0.1744, 0.5084, 0.9455], ["O", 0.165, 0.4926, 0.6594], ["Nb", 0.4598, 0.2262, 0.9031], ["O", 0.0295, 0.8139, 0.6138], ["O", 0.2988, 0.7791, 0.8263], ["O", 0.164, 0.6341, 0.6144], ["O", 0.8295, 0.6408, 0.8824], ["O", 0.2958, 0.7881, 0.6612], ["O", 0.5228, 0.0238, 0.5691], ["O", 0.9944, 0.9941, 0.9636], ["O", 0.1764, 0.8144, 0.5684], ["O", 0.1206, 0.31, 0.8638], ["O", 0.3175, 0.5224, 0.6131], ["O", 0.3443, 0.5558, 0.9223], ["O", 0.0271, 0.4932, 0.5707], ["Nb", 0.4649, 0.1218, 0.5893], ["O", 0.5268, 0.2911, 0.8706], ["O", 0.0655, 0.935, 0.7484], ["O", 0.3102, 0.6475, 0.7763], ["O", 0.0367, 0.0462, 0.5682], ["O", 0.8365, 0.5377, 0.9263], ["O", 0.0343, 0.5329, 0.9662], ["O", 0.6606, 0.528, 0.6801], ["Nb", 0.486, 0.4346, 0.856], ["O", 0.5441, 0.8584, 0.9254], ["O", 0.784, 0.5558, 0.6081], ["Nb", 0.8344, 0.7715, 0.6061], ["O", 0.5666, 0.149, 0.9153], ["O", 0.8442, 0.7416, 0.5711], ["O", 0.1386, 0.2625, 0.8006], ["O", 0.0887, 0.3695, 0.9173], ["Nb", 0.4899, 0.6902, 0.5926], ["O", 0.2915, 0.0668, 0.9119], ["O", 0.5271, 0.3721, 0.9253], ["O", 0.8426, 0.6575, 0.9665], ["O", 0.039, 0.838, 0.923], ["O", 0.3463, 0.1589, 0.5703], ["Nb", 0.8325, 0.6945, 0.678], ["O", 0.3446, 0.6512, 0.9651], ["O", 0.6362, 0.6721, 0.6107], ["O", 0.7414, 0.9914, 0.7218], ["O", 0.534, 0.5358, 0.9654], ["O", 0.87, 0.6814, 0.8049], ["O", 0.8371, 0.9043, 0.908], ["O", 0.3187, 0.6214, 0.5695], ["O", 0.1418, 0.7938, 0.7755], ["Nb", 0.1666, 0.0198, 0.9414], ["O", 0.147, 0.3228, 0.5693], ["O", 0.789, 0.1192, 0.9159], ["O", 0.8819, 0.6161, 0.7509], ["O", 0.6288, 0.3271, 0.5703], ["O", 0.87, 0.9617, 0.6083], ["Nb", 0.2109, 0.3502, 0.8313], ["O", 0.7987, 0.1141, 0.9625], ["Zr", 0.4816, 0.4658, 0.6616], ["Nb", 0.6065, 0.4398, 0.5984], ["Nb", 0.8417, 0.6616, 0.839], ["O", 0.3177, 0.3081, 0.6783], ["O", 0.84, 0.1457, 0.5693], ["Nb", 0.746, 0.7398, 0.8873], ["O", 0.4583, 0.7937, 0.6147], ["O", 0.2417, 0.8453, 0.7167], ["O", 0.2976, 0.1361, 0.9652], ["O", 0.4567, 0.6277, 0.6606], ["O", 0.1875, 0.9806, 0.674], ["O", 0.0438, 0.0961, 0.7053], ["O", 0.3329, 0.9748, 0.612], ["Nb", 0.3034, 0.6298, 0.6445], ["Nb", 0.2999, 0.787, 0.788], ["O", 0.8017, 0.8162, 0.7556], ["Nb", 0.5238, 0.6937, 0.9424], ["Nb", 0.6804, 0.5035, 0.9466], ["O", 0.3538, 0.3599, 0.8886], ["O", 0.234, 0.5875, 0.8759]]}, "definitions": "The barrier for holes is the channel's valence edge less the insulator's, and that for electrons is the insulator's conduction edge less the channel's. By our own rule, the glass's valence edge passes over one filled level for every 20 anions, which in oxides usually puts it 0.2 to 0.7 eV under the highest, and with nitrogen can put it further. Its conduction edge passes over up to as many empty levels that are spread over fewer than ten atoms.", "run_times": ["r²SCAN and HSE06 on the channel's crystal (4 atoms): 11 s on 16 vCPUs (Intel Xeon).", "melt, quench and vibrations of the glass with PET-MAD, 6 runs (100 atoms): 1,898 to 2,114 s each on 4 vCPUs (AMD EPYC).", "r²SCAN relaxation of the glass in the DFT code, 6 runs (100 atoms): 199 to 458 s each on 16 vCPUs (AMD EPYC).", "levels of the glass in the DFT code, once with HSE06 and twice with dielectric-dependent PBE0, 6 runs (100 atoms): 321 to 491 s each on 16 vCPUs (AMD EPYC, Intel Xeon).", "melt and quench of the insulator on the channel with PET-MAD, 10 runs (284 atoms): 733 to 1,708 s each on 16 vCPUs (AMD EPYC, Intel Xeon).", "r²SCAN relaxation of the stack in the DFT code, 10 runs (374 atoms): 460 to 1,990 s each on 16 vCPUs (Intel Xeon)."]}